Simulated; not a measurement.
{"formula": "Y2O3", "space_group": "Ia-3", "property": "a dopant's or impurity's charge states, levels and formation energy", "of": {"defect": "Si on Y's site", "site": ["Y", "24d", 0.2826, 0, 0.25]}, "series": ["Guests on Y's site in Y2O3 (Ia-3)", "Si on Y's site in different crystals"], "results": {"r²SCAN": {"method": {"name": "r²SCAN supercell at one k-point, searched from several starting structures in PBEsol, with more supplied afterwards, corrected for its size, and set against HSE06's band edges, with the energies of the states that are stable or nearly so from a larger supercell of 160 atoms", "program": "VASP 6.6.1 for the supercells and the alignment of the band edges, and our DFT code for the host's permittivities, gap in HSE06 and competing phases, with our own scripts for the search, the relaxations and the size correction", "known_error": "As it's run here, 16 levels of single donors were 0.12 eV from measured ones on average, or 39% of their mean depth. It gave no value for 4 more, which may be the harder ones. The tests of the method as it's run here weren't blind: the calculation, and our rules for which values count, were refined after results on those cases had been seen, though nothing was fitted to them. With earlier builds and no larger supercell, a blind test missed our pass mark on 20 donors, whose depths were 0.15 eV from measured ones on average (75% of the mean depth). Formation energies were checked only for 8 interstitial 3d metals in Si, and were 0.43 eV (16%) from measured ones on average, and mostly too low.", "formation_energies": "They are VASP's, all lowered by 0.07 eV, which is our DFT code's difference from it on single points at a charge of +1, each with its own elements. That is because VASP's PAW files here are lighter."}, "values": {"host_band_gap_in_HSE06_eV": 5.65, "stable_charges": [1, -1, -2], "further_charges_may_be_stable": true, "transition_levels": [{"charges": "+1/-1", "above_valence_band_eV": 4.64, "below_conduction_band_eV": 1.01}, {"charges": "-1/-2", "above_valence_band_eV": 5.42, "below_conduction_band_eV": 0.24}], "formation_energy_with_fermi_level_at_valence_band_top_eV": {"+1": -1.57, "-1": 7.71, "-2": 13.13, "-3": 18.82}, "formation_energy_with_fermi_level_in_mid_gap_eV": 1.26, "growth_for_these_energies": {"favours_the_defect": "most", "chemical_potentials_from_elements_at_0_K_eV": {"Si": 0.0, "Y": -2.27}, "in_equilibrium_with": ["elemental Si", "solid Y₂SiO₅ from the Materials Project"]}, "unpaired_electrons": {"+1": 0, "-1": 0, "-2": 1}}, "bader_charges": {"method": "Bader's partition of r²SCAN's density in our DFT code, on VASP's structures and spins, in units of e. They are usually much smaller than formal charges.", "by_the_cell's_charge": {"+1": {"guest": 3.28, "atom_that_it_replaces": 2.21, "nearest_neighbours": [{"element": "O", "count": 4, "mean_charge": -1.62, "in_the_perfect_crystal": -1.47}]}, "−1": {"guest": 1.91, "atom_that_it_replaces": 2.21, "nearest_neighbours": [{"element": "O", "count": 3, "mean_charge": -1.62, "in_the_perfect_crystal": -1.47}]}, "−2": {"guest": 1.07, "atom_that_it_replaces": 2.21, "nearest_neighbours": [{"element": "O", "count": 2, "mean_charge": -1.62, "in_the_perfect_crystal": -1.47}]}}}, "second_code": {"method": "Our DFT code repeated the stable states in r²SCAN as single points on VASP's structures and spins, with its own PAW files and its own energies of the elements. It then searched each for a lower electronic state, with the spin free and the atoms held. The structures, the band edges, any change in a larger supercell and any hydrogen-like estimate are taken from the first calculation, so those aren't checked.", "levels_above_valence_band": {"(+1/−1)": {"VASP_eV": 4.64, "dft_eV": 4.65, "difference_as_percent_of_the_gap": 0.1}, "(−1/−2)": {"VASP_eV": 5.42, "dft_eV": 5.44, "difference_as_percent_of_the_gap": 0.3}}, "formation_energy_from_the_elements_in_mid_gap": {"VASP_eV": 3.6, "dft_eV": 3.53, "difference_as_percent": -1.8}, "search_by_charge": {"+1": "It found no state more than 0.05 eV lower.", "−1": "It found no state more than 0.05 eV lower.", "−2": "It found no state more than 0.05 eV lower."}}, "g0w0": {"method": "Our DFT code ran G₀W₀ from r²SCAN, without spin–orbit coupling, on the host's own cell, with a k-mesh of 2×2×2, and on the defect's closed shells, with the supercell's 80 sites and one k-point. A closed shell's quasiparticle gives the level with the atoms held, and our own code corrects that for the cell's size, taking its charge as a point. VASP's energy of the relaxation that follows is added where an electron leaves, and subtracted where one arrives. A level that takes several electrons at once is the mean of its steps. These levels weren't converged in the cell's size or checked against measurements, and a d or f level can depend strongly on the functional from which G₀W₀ starts.", "host's_gap_eV": 6.19, "levels": {"(+1/−1)": {"r²SCAN's_level_as_percent_of_HSE06's_gap": 82, "G₀W₀'s_level_above_its_valence_band_eV": 4.98, "as_percent_of_its_gap": 81, "steps": [{"from_charge": 1, "to_charge": 0, "G₀W₀'s_level_with_the_atoms_held_eV": 6.1, "r²SCAN's_relaxation_energy_eV": 0.73, "change_in_a_larger_supercell_eV": -0.01}, {"from_charge": -1, "to_charge": 0, "G₀W₀'s_level_with_the_atoms_held_eV": 2.6, "r²SCAN's_relaxation_energy_eV": 1.93, "change_in_a_larger_supercell_eV": 0.08}]}}}}, "HSE06": {"method": {"name": "HSE06 supercell at one k-point, with the atoms relaxed from where r²SCAN left them after a search in PBEsol, and from the structures that were supplied afterwards, and corrected for its size, with r²SCAN's changes of energy in a larger supercell of 160 atoms", "program": "Our DFT code, after the semilocal runs in VASP 6.6.1, with our own scripts for the search, the relaxations and the size correction", "known_error": "As it's run here, 19 levels of single donors were 0.10 eV from measured ones on average, or 32% of their mean depth. It gave no value for 1 more, which may be the harder ones. The tests of the method as it's run here weren't blind: the calculation, and our rules for which values count, were refined after results on those cases had been seen, though nothing was fitted to them. With an earlier build of VASP, no larger supercell and the atoms held, a blind test missed our pass mark on 20 donors, whose depths were 0.13 eV from measured ones on average (59% of the mean depth)."}, "values": {"host_band_gap_eV": 5.65, "stable_charges": [1, -1, -2], "transition_levels": [{"charges": "+1/-1", "above_valence_band_eV": 4.65, "below_conduction_band_eV": 1.0}, {"charges": "-1/-2", "above_valence_band_eV": 5.49, "below_conduction_band_eV": 0.16}]}}, "DD-RSH-CAM": {"method": {"name": "DD-RSH-CAM supercell at one k-point, with the atoms relaxed from where r²SCAN left them after a search in PBEsol, and from the structures that were supplied afterwards, and corrected for its size, with r²SCAN's changes of energy in a larger supercell of 160 atoms", "program": "Our DFT code, after the semilocal runs in VASP 6.6.1, with our own scripts for the search, the relaxations and the size correction", "known_error": "As it's run here, 20 levels of single donors were 0.15 eV from measured ones on average, or 50% of their mean depth, and mostly too deep. The tests of the method as it's run here weren't blind: the calculation, and our rules for which values count, were refined after results on those cases had been seen, though nothing was fitted to them. With an earlier build of VASP, no larger supercell and the atoms held, a blind test missed our pass mark on 17 donors, whose depths were 0.19 eV from measured ones on average (79% of the mean depth)."}, "values": {"host_band_gap_eV": 7.08, "stable_charges": [1, -1, -2, -3], "transition_levels": [{"charges": "+1/-1", "above_valence_band_eV": 5.74, "below_conduction_band_eV": 1.35}, {"charges": "-1/-2", "above_valence_band_eV": 6.52, "below_conduction_band_eV": 0.56}, {"charges": "-2/-3", "above_valence_band_eV": 6.84, "below_conduction_band_eV": 0.24}]}}}, "agreement": "The functionals r²SCAN, HSE06 and DD-RSH-CAM agree that this defect can turn positive (a donor level) or negative (an acceptor level), but not on its charges: in r²SCAN and HSE06 it is stable at a charge of +1, −1 and −2; in DD-RSH-CAM at +1, −1, −2 and −3. A level counts here however deep it is, and needn't dope the crystal. Further charges may be stable in r²SCAN. Of the levels that can be compared, (−1/−2) differs most: r²SCAN, HSE06 and DD-RSH-CAM put it 96%, 97% and 92% of the way up their gaps, and differ by 5% of the gap. These results aren't independent: they share the structures that were supplied, the hybrids otherwise start from r²SCAN's structures and spins, or from each other's, and try no other charge, and r²SCAN takes HSE06's band edges.", "formation_energy_from_the_elements_in_mid_gap": {"about": "The guest comes from its element at 0 K, and any atom that it replaces returns to its own, so no compound limits their chemical potentials. The Fermi level is in the middle of HSE06's gap, and each method has its own lowest charge there. The elements have r²SCAN's structures and magnetic orders in each method, but for weak moments and moves worth under 0.05 eV, and any change that r²SCAN found in a larger supercell is added in each. Unless it's noted otherwise, the r²SCAN and rev-vdW-DF2 values are VASP's, shifted by our DFT code's difference from it on single points in r²SCAN. The HSE06 value comes from the same code and supercells as its levels, with no dispersion forces. The rev-vdW-DF2 value comes from single points in VASP on r²SCAN's structures and spins, at each charge within 0.5 eV of the lowest in r²SCAN. HSE06's and rev-vdW-DF2's formation energies haven't been checked against measurements. HSE06's value rests on elemental Y, and a hybrid is poorly suited to a metal with partly filled d bands.", "r²SCAN": {"program": "VASP, shifted towards our DFT code", "charge": 1, "energy_eV": 3.53}, "HSE06": {"program": "our DFT code", "charge": 1, "energy_eV": 3.46, "by_charge_with_fermi_level_at_valence_band_top_eV": {"+1": 0.63, "−1": 9.93, "−2": 15.42}}, "rev-vdW-DF2": {"program": "VASP, shifted towards our DFT code", "charge": 1, "energy_eV": 3.56}, "agreement": {"on_the_sign": "they agree", "spread_eV": 0.1, "spread_as_percent_of_the_mean_size": 3}}, "explaining_quantities": {"about": "These are for the first supercell, and the charges that came out stable, except those whose energy is only an estimate. Each functional relaxes from the last one's structure, and stops once it's predicted to gain under 8 meV more (16 in r²SCAN, after its first step), so distances may be a few hundredths of an Å off its own minimum, or still the last one's. One k-point can split bonds that should be equal, by as much as 6% for a soft centre in a narrow gap, and so a splitting of that size doesn't show a real distortion. A guest's move off its site may be false too. Orbitals are Kohn–Sham ones at the supercell's one k-point, which misses the band edges, and count from that functional's own valence-band top with no correction for the cell's charge, so they aren't transition levels. The nearest atoms needn't all be bonded.", "host_band_edges_on_r²SCAN's_structure_with_the_mean_potentials_aligned": {"r²SCAN": {"valence_band_top_eV": 0.0, "conduction_band_bottom_eV": 4.67}, "HSE06": {"valence_band_top_eV": -0.74, "conduction_band_bottom_eV": 4.92}}, "host_static_permittivity_in_r²SCAN_principal_values": [12.8, 12.8, 12.8], "r²SCAN": {"moments_and_shares": "within VASP's atomic spheres", "nearest_atoms_of_the_replaced_atom_Å": {"O": [2.25, 2.25, 2.27, 2.27, 2.33, 2.33]}, "by_charge": {"+1": {"nearest_atoms_Å": {"O": [1.69, 1.7, 1.7, 1.69, 2.97, 2.98]}, "guest_off_its_site_Å": 0.35, "largest_move_of_a_host_atom_Å": 0.73, "the_cell's_moment_μB": 0, "highest_filled_orbital": {"eV": 0.26, "percent_on_the_guest": 0}, "lowest_empty_orbital": {"eV": 4.75, "percent_on_the_guest": 2}}, "-1": {"nearest_atoms_Å": {"O": [1.7, 1.7, 1.71], "Y": [2.9, 2.94, 3.01]}, "guest_off_its_site_Å": 1.37, "largest_move_of_a_host_atom_Å": 0.49, "the_cell's_moment_μB": 0, "highest_filled_orbital": {"eV": 2.22, "percent_on_the_guest": 22}, "lowest_empty_orbital": {"eV": 5.02, "percent_on_the_guest": 1}}, "-2": {"nearest_atoms_Å": {"O": [1.73, 1.74, 2.96, 3.16], "Y": [3.07, 3.07]}, "guest_off_its_site_Å": 1.08, "largest_move_of_a_host_atom_Å": 0.68, "the_cell's_moment_μB": 1, "moment_on_the_guest_μB": 0.23, "highest_filled_orbital": {"eV": 3.33, "percent_on_the_guest": 37}, "lowest_empty_orbital": {"eV": 4.8, "percent_on_the_guest": 26}}}}, "HSE06": {"moments_and_shares": "Hirshfeld's and Voronoi's, in our DFT code", "nearest_atoms_of_the_replaced_atom_Å": {"O": [2.25, 2.25, 2.27, 2.27, 2.33, 2.33]}, "by_charge": {"+1": {"nearest_atoms_Å": {"O": [1.69, 1.69, 1.69, 1.69, 2.98, 2.98]}, "guest_off_its_site_Å": 0.35, "largest_move_of_a_host_atom_Å": 0.74, "the_cell's_moment_μB": 0, "highest_filled_orbital": {"eV": 0.28, "percent_on_the_guest": 0}, "lowest_empty_orbital": {"eV": 5.83, "percent_on_the_guest": 1}}, "-1": {"nearest_atoms_Å": {"O": [1.7, 1.7, 1.7], "Y": [2.89, 2.94, 3.01]}, "guest_off_its_site_Å": 1.38, "largest_move_of_a_host_atom_Å": 0.49, "the_cell's_moment_μB": 0, "highest_filled_orbital": {"eV": 2.54, "percent_on_the_guest": 38}, "lowest_empty_orbital": {"eV": 6.04, "percent_on_the_guest": 1}}, "-2": {"nearest_atoms_Å": {"O": [1.72, 1.73, 2.98, 3.18], "Y": [3.07, 3.08]}, "guest_off_its_site_Å": 1.1, "largest_move_of_a_host_atom_Å": 0.69, "the_cell's_moment_μB": 1, "moment_on_the_guest_μB": 0.48, "highest_filled_orbital": {"eV": 3.83, "percent_on_the_guest": 49}, "lowest_empty_orbital": {"eV": 5.79, "percent_on_the_guest": 36}}}}, "DD-RSH-CAM": {"moments_and_shares": "Hirshfeld's and Voronoi's, in our DFT code", "nearest_atoms_of_the_replaced_atom_Å": {"O": [2.25, 2.26, 2.27, 2.27, 2.32, 2.32]}, "by_charge": {"+1": {"nearest_atoms_Å": {"O": [1.67, 1.67, 1.68, 1.68, 3.0, 3.0]}, "guest_off_its_site_Å": 0.36, "largest_move_of_a_host_atom_Å": 0.76, "the_cell's_moment_μB": 0, "highest_filled_orbital": {"eV": 0.31, "percent_on_the_guest": 0}, "lowest_empty_orbital": {"eV": 7.3, "percent_on_the_guest": 1}}, "-1": {"nearest_atoms_Å": {"O": [1.68, 1.68, 1.69], "Y": [2.89, 2.95, 3.01]}, "guest_off_its_site_Å": 1.38, "largest_move_of_a_host_atom_Å": 0.51, "the_cell's_moment_μB": 0, "highest_filled_orbital": {"eV": 3.12, "percent_on_the_guest": 40}, "lowest_empty_orbital": {"eV": 7.5, "percent_on_the_guest": 1}}, "-2": {"nearest_atoms_Å": {"O": [1.69, 1.7, 3.03, 3.22], "Y": [3.06, 3.07]}, "guest_off_its_site_Å": 1.12, "largest_move_of_a_host_atom_Å": 0.7, "the_cell's_moment_μB": 1, "moment_on_the_guest_μB": 0.49, "highest_filled_orbital": {"eV": 4.41, "percent_on_the_guest": 50}, "lowest_empty_orbital": {"eV": 7.38, "percent_on_the_guest": 31}}, "-3": {"nearest_atoms_Å": {"O": [1.78, 1.8, 3.04, 3.23], "Y": [3.07, 3.08]}, "guest_off_its_site_Å": 0.98, "largest_move_of_a_host_atom_Å": 0.79, "the_cell's_moment_μB": 0, "highest_filled_orbital": {"eV": 5.12, "percent_on_the_guest": 46}, "lowest_empty_orbital": {"eV": 7.54, "percent_on_the_guest": 2}}}}}, "structure": {"host": {"relaxed_in": "r²SCAN", "relaxed_by": "our DFT code", "cell": {"a": 10.609}, "sites": [["Y", "8a", 0, 0, 0], ["Y", "24d", 0.2826, 0, 0.25], ["O", "48e", 0.0983, 0.1408, 0.6299]], "starting_structure": "a measured one from the Crystallography Open Database"}, "defect_in_r²SCAN": {"supercell_vectors_Å": [[0.0, 0.0, -10.609], [0.0, 10.609, 0.0], [10.609, 0.0, 0.0]], "the_16_nearest_atoms_from_the_guest_by_charge_Å": {"+1": [["O", 0.85, 1.01, -1.06], ["O", -1.04, -0.92, -0.97], ["O", -1.05, 0.92, 0.97], ["O", 0.85, -1.01, 1.06], ["O", 1.82, 1.76, 1.53], ["O", 1.83, -1.77, -1.54], ["Y", 0.07, 2.33, 2.66], ["Y", 0.07, -2.34, -2.67], ["Y", 2.65, 0.08, 2.61], ["Y", 2.66, -0.08, -2.61], ["Y", 2.65, 2.61, -0.26], ["Y", 2.65, -2.61, 0.25], ["Y", -2.63, -0.03, 2.65], ["Y", -2.63, 0.03, -2.65], ["Y", -2.62, 2.66, 0.33], ["Y", -2.62, -2.66, -0.33]], "-1": [["O", -0.45, 1.59, 0.4], ["O", -0.4, -0.2, -1.64], ["O", 1.54, -0.41, 0.61], ["Y", -2.02, 0.55, 2.0], ["Y", -2.0, -1.96, -0.89], ["Y", 0.47, -2.27, 1.92], ["O", -0.52, -0.72, 3.18], ["O", -3.24, -0.88, 0.64], ["O", 2.47, -1.03, -2.18], ["O", -1.07, -3.29, 0.63], ["O", 2.44, 2.47, 0.8], ["Y", 0.68, 2.99, 1.98], ["Y", 0.71, -1.6, -3.28], ["Y", 3.24, -1.92, -0.4], ["Y", 3.24, 0.78, 1.91], ["Y", -1.99, 3.31, -0.32]], "-2": [["O", -0.75, 0.38, 1.51], ["O", -0.72, -1.47, -0.61], ["O", 2.11, 1.17, -1.71], ["Y", -2.06, -0.38, -2.25], ["Y", -2.08, 2.16, 0.66], ["O", 2.31, 1.22, 1.79], ["O", 2.32, -2.17, -1.06], ["Y", 0.51, 2.46, -2.23], ["O", -3.22, 1.05, -0.91], ["Y", 0.61, 1.8, 3.0], ["O", 1.89, -2.02, 2.24], ["O", -0.61, 0.91, -3.42], ["Y", 0.61, -2.77, -2.24], ["O", -1.13, 3.44, -0.9], ["Y", -2.13, -0.52, 3.07], ["Y", -2.12, -3.15, 0.06]]}}}, "notes": {"on all the methods": ["Charges from +1 to −3 were calculated, in a supercell of 80 atoms whose images lie 10.6 Å apart. There, at one mean-value k-point, away from Γ, VASP relaxed 96 defect structures with PBEsol, and then, with r²SCAN, the best at each charge that the defect held. A relaxation stops, often at its first step in the second functional, once it is predicted to gain under 4 meV more in the first or 8 meV in the second (16 after its first step), and that gain is counted. One that runs out of steps may have up to 50 meV left. The size correction (after Kumagai and Oba) uses a static permittivity of 12.8. Of the structures in PBEsol, 52 began from random distortions on the reported site, at charges of +1, 0, −1, −2 and −3. Where PBEsol left other forms near the best there, the lowest few were relaxed in r²SCAN too. Last, nine in PBEsol began from the best structure of a nearby charge. That stage found no clearly lower state that is counted. After all that, one more structure on the reported site was supplied, since other runs of ours suggested a lower state or a further stable charge. At −1 there was one from a separate search of ours for the same defect, in r²SCAN and HSE06, whose moves of the atoms were copied from a wider supercell. That one was relaxed in r²SCAN in the first supercell and, if it was sound there, in the larger one, which decides. That lowered r²SCAN's own state by 0.72 eV at −1. No such find was supplied at other charges, whose changes in the larger supercell stay as they were. Any other site is compared with this one as it was before those finds. Each of two sites of Y had its own search through the charges. The numbers here are for the site Y2, on which the defect costs least in r²SCAN, to within 0.05 eV, at a charge of 0.", "The levels on the other site are only for information, and are from r²SCAN's energies in the first supercell, counted from HSE06's valence-band top. On Y1 it costs 0.88 eV more in mid-gap, and has (+1/−1) at 4.46 eV.", "Only the nearest neighbours are listed, so longer bonds may be left out.", "An element's sites are numbered in the order in which the structure lists them.", "Every value leaves out spin–orbit coupling, which in r²SCAN hardly changes the host's gap.", "The host was relaxed with its symmetry kept. On a coarser k-mesh that both codes took, VASP's gap with the supercell's PAW files differs from our DFT code's in HSE06 by −0.007 eV (−0.1%), and in DD-RSH-CAM by −0.018 eV (−0.3%).", "DD-RSH-CAM's share of exact exchange comes from the electronic permittivity in r²SCAN, and wasn't made self-consistent. Fitted to the screening in the random-phase approximation on r²SCAN's bands, its inverse range is 1.37 Å⁻¹.", "The search can still miss a lower structure. In 91 settled defects of a random sample, twelve further random starting structures at each charge that they held lowered the least energy at some Fermi level by over 0.1 eV in 11, in r²SCAN's first supercell. The median of those falls was 0.4 eV (17% of the gap), and the largest 1.9 eV. Counting unstable charges too, 27 of 424 states fell by over 0.1 eV. This record's values include no such further random structures.", "To scale any error here, 0.1 eV is 1.8% of this crystal's gap in HSE06. The tests and other runs of ours that the methods' notes cite mostly used earlier builds of the programs."], "on r²SCAN": ["Aligned by the mean electrostatic potential, HSE06's valence-band top lies 0.74 eV below r²SCAN's, and its conduction-band bottom 0.24 eV above r²SCAN's, whose gap is 4.67 eV with the supercell's settings. Unless it is said below, a deep level stays put while those edges move, so its depth changes by that edge's shift.", "With r²SCAN, VASP also relaxed the states that are stable or nearly so in a larger supercell, of 160 atoms whose images lie 15.0 Å apart, and corrected them likewise. That changed their energies by −0.02 eV at +1, −0.04 eV at 0, −0.05 eV at 0 with the electron trapped, +0.05 eV at −1, +0.03 eV at −2 and +0.04 eV at −3. The results include those changes, while the structures and the relaxation that follows a capture are the first cell's. Any other charge takes the change of the nearest one that was repeated without a trapped carrier. Counting from the valence-band top, the first cell alone gave (+1/−1) at 4.61 eV; (−1/−2) at 5.44 eV.", "The level (+1/−1) takes more than one electron at once, but there the charge 0 lies 0.01 eV higher with its electron self-trapped (and its self-interaction taken out), so near that a negative U isn't shown.", "At a charge of +1, it has 4 O at 1.69 Å, where Y had 6 O at 2.25 to 2.33 Å (of which 2 O are now 2.97 Å away), and lies 0.4 Å off the site, and 2 O atoms have moved 0.7 Å towards the defect's site. At a charge of −1, it has 3 O at 1.70 Å, where Y had 6 O at 2.25 to 2.33 Å (of which 3 O are now 3.45 to 3.91 Å away), and lies 1.4 Å off the site. At a charge of −2, with one unpaired electron and 43% of the atoms' spin on one Si, it has 2 O at 1.73 Å, where Y had 6 O at 2.25 to 2.33 Å (of which 4 O are now 2.96 to 3.56 Å away), and lies 1.1 Å off the site.", "The following capture's numbers are only for information, and aren't settled, since one of its two states is never stable. At a charge of 0 the defect can capture a hole from the valence-band top, which frees 4.65 eV. The atoms then move, by 2.4 amu^½ Å in mass-weighted distance, and give 1.02 eV to phonons, so the emission peaks at 3.63 eV. Of that relaxation, 0.30 eV is the correction for the cell's size, mostly for the ions' polarisation beyond it. The motion and its forces are only those within the cell. By the forces that set off that motion, the phonons' mean energy is 52 meV, and so the Huang–Rhys factor is 19. That makes the band 0.54 eV wide at half its height in the cold, and 0.62 eV at 300 K. The two states' parabolas cross 3.2 eV up, which is the classical barrier to capture without light. Any error in HSE06's gap passes into these energies. This capture is at the level (+1/0), 4.65 eV above the valence-band top and 1.00 eV below the conduction-band bottom. That isn't among the levels above, since the state at a charge of 0 misses being stable by 0.01 eV where it comes nearest. In that state the electron traps itself. It is shared by two Y, which close from 4.07 to 3.85 Å and hold 29% and 27% of its orbital.", "That near the conduction-band bottom, and at so high a charge, (−1/−2) may not lie in the gap at all, given the error of the correction for the cell's size.", "With the Fermi level at the valence-band top, the formation energy is 3.08 eV at a charge of 0. By these runs that charge is never stable.", "O₂ is taken as no richer than at 1000 K and 1 bar, and all else is at 0 K. With the Fermi level less than 1.57 eV above the valence-band top its energy is below zero, so it would form until it had pushed the Fermi level back.", "At a charge of −3, where it isn't stable, the last carriers may be the band's own, which only so small a cell holds near the defect. The level (−1/−2) lies inside r²SCAN's own conduction band, and would leave the gap if it moved with that edge to HSE06's. By this method, the last electron at a charge of −2 is bound hardly more deeply, if at all, than one that traps itself in the perfect crystal, which gains perhaps 0.41 eV with its self-interaction avoided. So it may belong or pass to the host, and that charge may not be stable. HSE06 often makes so wide a gap too narrow, by a few tenths of an eV or, in the widest, by over 2 eV, so levels may lie further from one edge or both than is given, and one just inside the true gap may be missed. The edges' error also passes into the formation energies of charged states, and of those with a shallow or localised carrier.", "The chemical potentials rest on energies at 0 K in r²SCAN, by our DFT code, of the elements, the host and any competing phases, each relaxed within its symmetry and searched for lower magnetic states in small cells. Those phases were picked from lists of known and predicted crystals by earlier calculations and learned potentials' estimates, so one may have been missed. Unmeasured cells that seem to be only the host with a little of the guest weren't counted."], "on HSE06": ["Our DFT code then relaxed the perfect cell and seven of the defect's structures in HSE06, on the same lattice. The perfect cell's atoms hardly moved. The valence-band top and the gap of 5.65 eV are HSE06's by our DFT code for the crystal's own cell, whose atoms were relaxed likewise, but on a k-mesh and with its symmetry kept. That hardly changed the gap.", "At each structure's end our DFT code searched for a lower electronic state, with the net spin free. The atoms were held in that search, so it can miss a state that is lower only once they have moved. For the states that count it found none more than 0.03 eV lower.", "Last, this hybrid relaxed the defect straight from each supplied structure. At −1 that gave the state that counts, whose gain on relaxing is from there.", "With r²SCAN, VASP also relaxed the states that are stable or nearly so in a larger supercell, of 160 atoms whose images lie 15.0 Å apart, and corrected them likewise. That changed their energies by −0.02 eV at +1, −0.05 eV at 0, +0.05 eV at −1, +0.03 eV at −2 and +0.04 eV at −3. HSE06 wasn't run in that cell, and its energies at those charges are given the same changes. Any other charge takes the change of the nearest one that was repeated without a trapped carrier. Where its own electron is spread and not trapped, that state takes the change of the one without it.", "As the Fermi level rises through the gap, the defect's charge goes from +1 to −1, then −2. (+1/−1) lies 4.65 eV above the valence-band top and 1.00 eV below the conduction-band bottom. It takes more than one electron at once (negative U), and there the charge 0 lies 0.29 eV higher. (−1/−2) lies 5.49 eV above the valence-band top and 0.16 eV below the conduction-band bottom.", "Counting from the valence-band top, the study from r²SCAN's energies, in the same gap, has (+1/−1) at 4.64 eV; (−1/−2) at 5.42 eV.", "At a charge of +1, it has 4 O at 1.69 Å, where Y had 6 O at 2.25 to 2.33 Å (of which 2 O are now 2.98 Å away), and lies 0.4 Å off the site, and 2 O atoms have moved 0.7 Å towards the defect's site. At a charge of −1, it has 3 O at 1.70 Å, where Y had 6 O at 2.25 to 2.33 Å (of which 3 O are now 3.46 to 3.96 Å away), and lies 1.4 Å off the site. At a charge of −2, with one unpaired electron and 48% of the atoms' spin on one Si, it has 2 O at 1.72 Å, where Y had 6 O at 2.25 to 2.33 Å (of which 4 O are now 2.98 to 3.59 Å away), and lies 1.1 Å off the site.", "The defect's own relaxation in HSE06 gained 0.03 eV at +1, 0.02 eV at 0, 0.12 eV at −1, 0.02 eV at −2 and 0.01 eV at −3.", "The following capture's numbers are only for information, and aren't settled, since one of its two states isn't counted as stable. At a charge of −1 the defect can capture a hole from the valence-band top, which frees 4.36 eV. The atoms then move, by 8.4 amu^½ Å in mass-weighted distance, and give 1.97 eV to phonons, so the emission peaks at 2.38 eV. Of that relaxation, 0.33 eV is the correction for the cell's size, mostly for the ions' polarisation beyond it. The motion and its forces are only those within the cell. Any error in HSE06's gap passes into these energies. So this capture's relaxation may include a step from one well to another, which one pair of parabolas doesn't describe, and no phonon energy, Huang–Rhys factor, barrier or width is given. This capture is at the level (0/−1), 4.36 eV above the valence-band top and 1.30 eV below the conduction-band bottom. That isn't among the levels above, since the state at a charge of 0 misses being stable by 0.29 eV where it comes nearest. In that state, with one unpaired electron and 50% of the atoms' spin on two Y, it has 4 O at 1.66 to 1.69 Å, where Y had 6 O at 2.25 to 2.33 Å (of which 2 O are now 2.96 to 3.00 Å away), and lies 0.4 Å off the site, and 2 O atoms have moved 0.7 to 0.8 Å towards the defect's site.", "That near the conduction-band bottom, and at so high a charge, (−1/−2) may not lie in the gap at all, given the error of the correction for the cell's size.", "In the study in r²SCAN, the last electron at a charge of −2 is bound hardly more deeply, if at all, than one that traps itself in the perfect crystal, which gains perhaps 0.41 eV with its self-interaction avoided. So it may belong or pass to the host, and that charge may not be stable. HSE06 often makes so wide a gap too narrow, by a few tenths of an eV or, in the widest, by over 2 eV, so levels may lie further from one edge or both than is given, and one just inside the true gap may be missed."], "on DD-RSH-CAM": ["Our DFT code then relaxed the perfect cell and seven of the defect's structures in DD-RSH-CAM, on the same lattice. The perfect cell's atoms moved by up to 0.01 Å, which gained 0.03 eV, and the defect's structures were given the same moves beforehand. The valence-band top and the gap of 7.08 eV are DD-RSH-CAM's by our DFT code for the crystal's own cell, whose atoms were relaxed likewise, but on a k-mesh and with its symmetry kept. That hardly changed the gap. DD-RSH-CAM's share of exact exchange falls from 100% at short range to 27% at long range, which is the inverse of the crystal's electronic permittivity, and is half way between at 0.3 Å.", "At each structure's end our DFT code searched for a lower electronic state, with the net spin free. The atoms were held in that search, so it can miss a state that is lower only once they have moved. For the states that count it found none more than 0.03 eV lower.", "Last, this hybrid relaxed the defect straight from each supplied structure. At −1 that gave the state that counts, whose gain on relaxing is from there.", "With r²SCAN, VASP also relaxed the states that are stable or nearly so in a larger supercell, of 160 atoms whose images lie 15.0 Å apart, and corrected them likewise. That changed their energies by −0.02 eV at +1, −0.05 eV at 0, +0.05 eV at −1, +0.03 eV at −2 and +0.04 eV at −3. DD-RSH-CAM wasn't run in that cell, and its energies at those charges are given the same changes. Any other charge takes the change of the nearest one that was repeated without a trapped carrier. Where its own electron is spread and not trapped, that state takes the change of the one without it.", "As the Fermi level rises through the gap, the defect's charge goes from +1 to −1, then −2, then −3. (+1/−1) lies 5.74 eV above the valence-band top and 1.35 eV below the conduction-band bottom. It takes more than one electron at once (negative U), and there the charge 0 lies 0.25 eV higher. (−1/−2) lies 6.52 eV above the valence-band top and 0.56 eV below the conduction-band bottom. (−2/−3) lies 6.84 eV above the valence-band top and 0.24 eV below the conduction-band bottom.", "Counting from the valence-band top, the study from r²SCAN's energies, in HSE06's gap of 5.7 eV, has (+1/−1) at 4.64 eV; (−1/−2) at 5.42 eV. That puts (+1/−1) 1.01 eV and (−1/−2) 0.23 eV below HSE06's conduction-band bottom.", "At a charge of +1, it has 4 O at 1.67 Å, where Y had 6 O at 2.25 to 2.32 Å (of which 2 O are now 3.00 Å away), and lies 0.4 Å off the site, and 2 O atoms have moved 0.8 Å towards the defect's site. At a charge of −1, it has 3 O at 1.68 Å, where Y had 6 O at 2.25 to 2.32 Å (of which 3 O are now 3.46 to 4.00 Å away), and lies 1.4 Å off the site. At a charge of −2, with one unpaired electron and 49% of the atoms' spin on one Si, it has 2 O at 1.70 Å, where Y had 6 O at 2.25 to 2.32 Å (of which 4 O are now 3.03 to 3.64 Å away), and lies 1.1 Å off the site. At a charge of −3, it has 2 O at 1.79 Å, where Y had 6 O at 2.25 to 2.32 Å (of which 4 O are now 3.04 to 3.61 Å away), and lies 1.0 Å off the site, and one O atom has moved 0.8 Å away from the defect's site.", "The defect's own relaxation in DD-RSH-CAM gained 0.10 eV at +1, 0.08 eV at 0, 0.17 eV at −1, 0.07 eV at −2 and 0.06 eV at −3.", "The following capture's numbers are only for information, and aren't settled, since one of its two states isn't counted as stable. At a charge of −1 the defect can capture a hole from the valence-band top, which frees 5.48 eV. The atoms then move, by 8.6 amu^½ Å in mass-weighted distance, and give 2.00 eV to phonons, so the emission peaks at 3.48 eV. Of that relaxation, 0.34 eV is the correction for the cell's size, mostly for the ions' polarisation beyond it. The motion and its forces are only those within the cell. Any error in DD-RSH-CAM's gap passes into these energies. So this capture's relaxation may include a step from one well to another, which one pair of parabolas doesn't describe, and no phonon energy, Huang–Rhys factor, barrier or width is given. This capture is at the level (0/−1), 5.48 eV above the valence-band top and 1.60 eV below the conduction-band bottom. That isn't among the levels above, since the state at a charge of 0 misses being stable by 0.25 eV where it comes nearest. In that state, with one unpaired electron and 50% of the atoms' spin on two Y, it has 4 O at 1.64 to 1.68 Å, where Y had 6 O at 2.25 to 2.32 Å (of which 2 O are now 2.98 to 3.03 Å away), and lies 0.4 Å off the site, and 2 O atoms have moved 0.7 to 0.9 Å towards the defect's site.", "That near the conduction-band bottom, and at so high a charge, (−2/−3) may not lie in the gap at all, given the error of the correction for the cell's size.", "In the study in r²SCAN, the last electron at a charge of −2 and −3 is bound hardly more deeply, if at all, than one that traps itself in the perfect crystal, which gains perhaps 0.41 eV with its self-interaction avoided. So it may belong or pass to the host, and those charges may not be stable. In our tests on oxides of Zn, Cd or main-group metals, DD-RSH-CAM's gap was usually wider than the measured one, in nine of them by 0.7 eV on average. So this gap may be too wide, and levels may lie nearer one edge or both than is given."]}, "run_times": ["HSE06 single point, with a search for lower states, in our DFT code, 2 runs (80 atoms): 388 to 414 s each on 8 vCPUs (AMD EPYC).", "HSE06 relaxation, with a search for lower states, in our DFT code, 8 runs (80 atoms): 232 to 1,568 s each on 8 vCPUs (AMD EPYC, Intel Xeon).", "HSE06 band edges of the host in our DFT code (40 atoms): 54 s on 16 vCPUs (AMD EPYC).", "HSE06 relaxation of the host's own cell in our DFT code (40 atoms): 318 s on 8 vCPUs (Intel Xeon).", "HSE06 band edges of the host in our DFT code (40 atoms): 151 s on 8 vCPUs (Intel Xeon).", "DD-RSH-CAM single point, with a search for lower states, in our DFT code, 2 runs (80 atoms): 528 to 1,752 s each on 8 vCPUs (AMD EPYC, Intel Xeon).", "DD-RSH-CAM relaxation, with a search for lower states, in our DFT code, 8 runs (80 atoms): 414 to 2,708 s each on 8 vCPUs (AMD EPYC, Intel Xeon).", "DD-RSH-CAM band edges of the host in our DFT code (40 atoms): 93 s on 16 vCPUs (AMD EPYC).", "DD-RSH-CAM relaxation of the host's own cell in our DFT code (40 atoms): 278 s on 8 vCPUs (AMD EPYC).", "DD-RSH-CAM band edges of the host in our DFT code (40 atoms): 675 s on 8 vCPUs (Intel Xeon).", "HSE06 single point of a reference in our DFT code, 2 runs (2 atoms): 11 to 32 s each on 8 vCPUs (AMD EPYC).", "r²SCAN single point, with a search for lower states, in our DFT code, 4 runs (80 atoms): 51 to 518 s each on 8 vCPUs (AMD EPYC, Intel Xeon).", "r²SCAN single point of a reference in our DFT code, 2 runs (2 atoms): 3 to 11 s each on 8 vCPUs (AMD EPYC, Intel Xeon).", "G₀W₀ of the host in our DFT code (40 atoms): 73 s on 16 vCPUs (Intel Xeon).", "G₀W₀ of a doped supercell in our DFT code, 2 runs (80 atoms): 161 to 301 s each on 16 vCPUs (Intel Xeon)."]}